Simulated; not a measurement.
{"film": "amorphous InGaZnO₄ of low density (5.24 g/cm³)", "defect": "an oxygen vacancy", "method": "Plane-wave PAW DFT in VASP 6.6.1, with the potentials In_d, Ga_d_GW, Zn, O and H, at 450 eV, in a periodic amorphous cell of about 72 metal atoms, made self-consistent at the one k-point (¼, ¼, ¼). Each run begins with a rough one in PBEsol, which in a charged cell gives a BRMIX warning, as it starts from neutral atoms. Every run is a single point at a structure that r²SCAN relaxed in our DFT code, in a cell that a learned potential had quenched. A defect's structure is a minimum from a search about one site. It needn't be the lowest there, nor its charge the stable one. The cell has one defect for about 100 O, and a uniform background cancels any charge. Its O are matched to the perfect film's by the least movement, which also names any vacant site, and a distance from the defect is from the nearest of that site and its H. r²SCAN and LAK are meta-GGAs, and HSE06 is a screened hybrid. A hyperfine coupling, as ESR or ENDOR sees it, is between the cell's one unpaired electron and a nucleus, with the atoms at rest, scalar relativity and no spin–orbit coupling. It has an isotropic (Fermi contact) part and a dipolar one, and its principal values include both. The core's polarisation is included for O, and left out for the metals. The nuclear g-factors are 5.586 for ¹H, −0.758 for ¹⁷O, 1.231 for ¹¹⁵In, 1.344 for ⁶⁹Ga and 0.350 for ⁶⁷Zn, from PySCF's table. An atom's spin is that within its own sphere, so the atoms' spins add up to less than one, and H's small sphere holds only about 37% of a neutral H atom's. The spread is the share of the atoms over which the spin lies, by the participation ratio of their spins' sizes. The pattern's standard deviation is that in field of all the ESR lines together, resolved splittings included, from the couplings of all the cell's In, Ga and H, taken as those isotopes, over all directions, at a g of 2 and in a much greater field. It isn't one line's width, and where one nucleus gives most of it, ESR may see separate lines. In, Ga and Zn count as bonded to O within 2.65, 2.35 and 2.5 Å, and to H within 2.45, 2.2 and 2.25, and H to O within 1.3.", "film's_making": "The film is modelled by 8 cubic, periodic and stoichiometric cells of 168 atoms, with no surface and no hydrogen of their own. A learned potential cooled each from a melt, at 10 K/ps from 1,900 to 700 K, in a swollen box that it then released, which left it less dense, with wider voids. r²SCAN relaxed the cells to zero pressure, though a cube keeps a shear stress of about 1 GPa, and aged them: it put a vacancy (neutral, and +2) or a proton at each O, or a hydride beside each metal atom, relaxed, undid that and relaxed again, and kept any form that was over 0.04 eV lower with no O–O or metal–metal bond. A wider search can still find lower ones. A sputtered or ALD film isn't made so, and its structure may differ.", "known_errors": "Such a form is almost never the stable one, and many sites have none. Of about 2,100, 99% lay over the mean of the two neighbouring charges in HSE06, and a neutral H atom by 1.7 to 3.2 eV. In eight small radicals in r²SCAN, each element's largest principal values were on average within 3% of those of PySCF with all electrons. In another, whose spin lies in a p orbital of O, r²SCAN's isotropic part there was 50% too large, and HSE06's 4%. At a Zn with spin in its d shell, the core's term that is left out can exceed the isotropic coupling. In six defects' cells in r²SCAN, four k-points moved the largest isotropic coupling by at most 3%, though in three the gap closed, so a larger cell, which wasn't tried, might not hold the electron so. LAK's and HSE06's values are at r²SCAN's structure, and would differ at their own. No second code has repeated a film.", "lab_check": "Against the largest principal values at ten nuclei, of interstitial Zn in ZnSe, H in CaF₂, muonium in MgO and the radicals ZnH, GaO and InO, HSE06's median miss was 5%, with eight within 30%, which passes our bars of 15% and three quarters. r²SCAN's was 5%, and LAK's 6%. But the only Ga and In among them, in GaO and InO, were 46 and 68% too small in HSE06, 30 and 44% in r²SCAN, and 10 and 12% in LAK. We found no measured coupling of a vacancy, or in a film.", "series": "Hyperfine couplings: oxygen vacancies in amorphous InGaZnO₄ of low density (5.24 g/cm³)", "cell": {"name": "cell 1, site 167", "atoms_with_no_defect": "In24 Ga24 Zn24 O96", "side_Å": 13.43, "film's_density_g/cm³": 5.24}, "charge": "+1", "metals_about_the_vacant_site_in_the_perfect_film": "InGaZn", "atoms_within_4_Å_of_the_defect_or_described_below,_by_their_numbers_in_this_cell,_xyz_in_Å": "the vacant site: 0.00 0.00 0.00; In 23: -1.69 -1.04 -1.20; O 163: -1.24 1.99 -1.07; Zn 53: -1.51 -0.61 2.07; O 161: -1.59 1.36 1.87; Zn 51: 1.97 -0.97 1.77; Ga 38: -1.04 2.59 0.64; O 112: -2.32 -1.94 0.75; In 18: 0.16 1.75 -2.60; O 122: 0.17 -1.24 2.88; O 146: 1.84 0.84 2.43; O 73: -0.97 -0.11 -3.01; O 159: 1.25 -2.42 -2.21; O 80: 2.95 -2.07 0.60; O 99: 1.63 0.55 -3.35; O 76: 0.36 3.64 1.09; O 158: -1.45 -3.09 -1.74; Ga 40: 0.78 0.27 3.85; Ga 47: -1.98 0.62 -4.48; In 8: -5.06 -2.43 -1.32; Ga 44: -4.06 -1.84 1.56", "about_this_form": ["In r²SCAN this form's highest filled level lies over the conduction edge or within 0.6 eV of it, so in a larger cell the band may take its electrons."], "electrons": "one more than O²⁻, OH⁻, H⁻ and H₂ need", "spin's_spread": {"r²SCAN": 0.035, "LAK": 0.035, "HSE06": 0.026}, "atom_with_the_most_spin_in_its_sphere": {"r²SCAN": "In 23", "LAK": "In 23", "HSE06": "In 23"}, "nuclei,_which_are_any_H_and_the_atoms_with_the_most_spin_or_contact_density": [{"nucleus": "¹¹⁵In of atom 23", "neighbours": "O at 2.10, 2.14, 2.15 and 2.24 Å; nearest metal Zn at 3.09 Å", "from_the_defect_Å": 2.32, "in_the_perfect_film": "O at 2.11, 2.12, 2.14, 2.17 and 2.22 Å; nearest metal Zn at 3.12 Å", "moved_from_there_Å": 0.16, "spin_in_s,_p_and_d": {"r²SCAN": "0.166 0.066 0.001", "LAK": "0.173 0.070 -0.002", "HSE06": "0.204 0.068 0.004"}, "isotropic_coupling_MHz": {"r²SCAN": 5277, "LAK": 5233, "HSE06": 5899}, "principal_values_MHz": {"r²SCAN": [5211, 5216, 5404], "LAK": [5160, 5169, 5370], "HSE06": [5825, 5832, 6040]}}, {"nucleus": "¹⁷O of atom 112", "neighbours_(and_how_many_O_each_metal_has)": "Ga at 1.92 Å (4 O), Zn at 1.98 Å (4 O), Zn at 2.04 Å (4 O), In at 2.24 Å (4 O)", "from_the_defect_Å": 3.11, "in_the_perfect_film": "Ga at 1.94 Å (4 O), Zn at 2.00 Å (4 O), Zn at 2.05 Å (4 O), In at 2.22 Å (5 O)", "moved_from_there_Å": 0.02, "spin_in_s,_p_and_d": {"r²SCAN": "0.013 0.049 0.000", "LAK": "0.013 0.053 0.000", "HSE06": "0.015 0.052 0.000"}, "isotropic_coupling_MHz": {"r²SCAN": -125, "LAK": -124, "HSE06": -138}, "principal_values_MHz": {"r²SCAN": [-115, -115, -144], "LAK": [-115, -116, -143], "HSE06": [-127, -127, -159]}}, {"nucleus": "¹⁷O of atom 73", "neighbours_(and_how_many_O_each_metal_has)": "Ga at 1.93 Å (5 O), In at 2.15 Å (4 O), In at 2.19 Å (6 O), In at 2.21 Å (5 O)", "from_the_defect_Å": 3.16, "in_the_perfect_film": "Ga at 1.97 Å (5 O), In at 2.14 Å (5 O), In at 2.18 Å (6 O), In at 2.20 Å (5 O)", "moved_from_there_Å": 0.05, "spin_in_s,_p_and_d": {"r²SCAN": "0.010 0.041 0.000", "LAK": "0.009 0.044 0.000", "HSE06": "0.011 0.043 0.000"}, "isotropic_coupling_MHz": {"r²SCAN": -88, "LAK": -86, "HSE06": -98}, "principal_values_MHz": {"r²SCAN": [-80, -80, -104], "LAK": [-78, -78, -101], "HSE06": [-89, -90, -116]}}, {"nucleus": "⁶⁹Ga of atom 44", "neighbours": "O at 1.81, 1.82, 1.87 and 1.92 Å; nearest metal Zn at 2.88 Å", "from_the_defect_Å": 4.72, "in_the_perfect_film": "O at 1.80, 1.81, 1.87 and 1.94 Å; nearest metal Zn at 2.84 Å", "moved_from_there_Å": 0.03, "spin_in_s,_p_and_d": {"r²SCAN": "0.005 0.004 0.001", "LAK": "0.004 0.004 0.001", "HSE06": "0.004 0.004 0.001"}, "isotropic_coupling_MHz": {"r²SCAN": 92.1, "LAK": 82.0, "HSE06": 84.9}, "principal_values_MHz": {"r²SCAN": [88.9, 89.3, 98.2], "LAK": [78.6, 78.8, 88.6], "HSE06": [81.5, 81.8, 91.6]}}, {"nucleus": "⁶⁹Ga of atom 47", "neighbours": "O at 1.87, 1.90, 1.92, 1.93 and 1.98 Å; nearest metal Ga at 2.70 Å", "from_the_defect_Å": 4.94, "in_the_perfect_film": "O at 1.87, 1.89, 1.91, 1.97 and 1.97 Å; nearest metal Ga at 2.69 Å", "moved_from_there_Å": 0.04, "spin_in_s,_p_and_d": {"r²SCAN": "0.005 0.003 0.001", "LAK": "0.004 0.003 0.001", "HSE06": "0.005 0.004 0.001"}, "isotropic_coupling_MHz": {"r²SCAN": 94.1, "LAK": 84.9, "HSE06": 88.5}, "principal_values_MHz": {"r²SCAN": [91.3, 91.6, 99.4], "LAK": [82.0, 82.2, 90.4], "HSE06": [85.5, 85.8, 94.2]}}, {"nucleus": "¹¹⁵In of atom 8", "neighbours": "O at 2.08, 2.09, 2.21, 2.23, 2.29 and 2.56 Å; nearest metal Zn at 2.84 Å", "from_the_defect_Å": 5.76, "in_the_perfect_film": "O at 2.08, 2.10, 2.21, 2.23, 2.29 and 2.63 Å; nearest metal Zn at 2.89 Å", "moved_from_there_Å": 0.13, "spin_in_s,_p_and_d": {"r²SCAN": "0.003 0.000 0.000", "LAK": "0.002 0.000 0.000", "HSE06": "0.003 0.000 0.000"}, "isotropic_coupling_MHz": {"r²SCAN": 85.6, "LAK": 66.1, "HSE06": 78.5}, "principal_values_MHz": {"r²SCAN": [85.2, 85.2, 86.4], "LAK": [65.6, 65.7, 66.9], "HSE06": [78.0, 78.0, 79.6]}}], "ESR_pattern's_standard_deviation_mT": {"whole": {"r²SCAN": 542.1, "LAK": 537.4, "HSE06": 605.7}, "without_the_nucleus_that_adds_most": {"r²SCAN": 25.2, "LAK": 20.2, "HSE06": 19.5}}, "run_times": ["r²SCAN single point with spin, and hyperfine couplings, in VASP (167 atoms): 2,296 s on 16 vCPUs (AMD EPYC).", "LAK single point with spin, and hyperfine couplings, in VASP (167 atoms): 3,578 s on 16 vCPUs (AMD EPYC).", "HSE06 single point with spin, and hyperfine couplings, in VASP (167 atoms): 2,651 s on 32 vCPUs (AMD EPYC)."]}